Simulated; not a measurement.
{"fragment": "Mo(CH3NCH2)(N(CH3)2)", "formula": "MoC4H11N2", "face": "Mo(321)", "about": "Part of a network of reactions for the thermal atomic layer deposition of Mo on itself. The slab was cut from the crystal at rev-vdW-DF2's lattice (a = 3.149 Å), and is 8.2 Å thick, with its lowest 45% of atoms held. It has narrow (110) terraces, between close-packed steps. In rev-vdW-DF2's tests of this slab with Cl, CO and an adatom, a finer k-mesh than the energies' moved an energy of adsorption by up to 0.02 eV (0.9%), a wider cell (where the site was the same) by 0.010 eV (0.5%), and more held layers by 0.007 eV (0.4%), where the percentages are of those energies' mean size.", "method": "Plane-wave PAW DFT. rev-vdW-DF2 made the structures and vibrations, from starts that learned potentials proposed, and r²SCAN+rVV10, optB88-vdW and RPBE are single points on those structures. optB88-vdW is close kin to rev-vdW-DF2, so their agreement shows little, and RPBE has no dispersion, so it binds large fragments too weakly. A star marks what is adsorbed. Each fragment is alone in its cell on a clean face, where a film that grows is crowded and rough. Energies are electronic, with no zero-point energy unless they say so. The slab is Mo66, with its lowest 30 atoms held, in a cell of 1.11 nm² by 25 Å, with a dipole correction. Its k-mesh is 2×2 shifted for structures and 3×3 for energies, which are extrapolated from a Gaussian smearing of 0.2 eV. Each energy had a search for lower electronic states. rev-vdW-DF2's also tested for a magnet, and the other methods have spin only where it found one. Free molecules and solids were relaxed in rev-vdW-DF2 too, in cells and meshes of their own, and each method has one cutoff for them and the slab. Atoms count as bonded within 1.22 times the sum of their covalent radii plus 0.1 Å, and hollows of different stacking aren't told apart. Wavenumbers are with the slab held still, so by the reduced mass the stretch of a bond to one of its atoms is too low, by up to about half where that atom is much the lighter.", "search": "The learned potential PET-MAD relaxed 112 starts, which were made by docking it at random sites. It then tried 96 changes to the lowest. Another learned potential relaxed 144 more starts. DFT relaxed 5 of the proposed structures.", "known_errors": ["Against 9 binding energies of H, O and small molecules on Ru, Rh and Ir, derived from measurements, the mean absolute error was 0.33 eV (29% of the mean size) in rev-vdW-DF2, 0.49 (43%) in r²SCAN+rVV10, 0.33 (29%) in optB88-vdW and 0.29 (25%) in RPBE. In rev-vdW-DF2, all of them were too strong. RPBE's error is mostly that of NH₃ and two alkanes, which it binds too weakly or not at all. In rev-vdW-DF2, 7 differences between them of over 0.2 eV (0.61 on average) were 25% off, and 100% had the right sign. So rev-vdW-DF2 missed our pass mark (0.2 eV and 25%, with differences under 50% off and 85% right in sign). Trends between faces are barely tested. No measured case had a halogen, a precursor or a large ligand, or was on Mo or a compound.", "In all 26 whole reactions that were checked against tabulated enthalpies (of metal halides, carbonyls and RuO₄), all four methods put the way from the gaseous precursor to the film too far uphill, by a mean 1.6 to 1.9 eV a molecule (47% to 57% of the mean size). Their spread doesn't show this error, and how it's shared among the steps is unknown.", "A random 75 early fragments were searched again, about three times as hard and from another seed. In rev-vdW-DF2 that found a state over 0.1 eV lower (3% of a mean formation energy) in 6 of them, by at most 0.8 eV. The larger ones among them had had about 50 to 65 starts on PET-MAD, where later ones have 112."], "first_starts_that_became_something_else_on_PET-MAD": {"Mo(N(CH3)2)* + CH3NCH2*": 3, "Mo(N(CH3)2)(CH3NCH)* + H*": 2, "Mo(CH3NCH2)* + N(CH3)2*": 1, "Mo(N(CH3)2)(CH3NC)* + 2 H*": 1}, "formation_energy_eV": {"reaction": "Mo(solid) + 4 CH4(g) + 2 NH3(g) → Mo(CH3NCH2)(N(CH3)2)* + 5.5 H2(g)", "rev-vdW-DF2": 1.23, "r²SCAN+rVV10": 1.51, "optB88-vdW": 1.11, "RPBE": 3.62, "range": "2.51 eV, 134% of their mean size (0.40 eV without RPBE)", "signs": "agree"}, "in_rev-vdW-DF2": {"bonded": "Mo to 6 Mo; C to 1 Mo; N to 2 Mo; N to 1 Mo", "bonds_to_the_slab_Å": {"Mo1–Mo(s)": [2.48, 2.59, 2.65, 2.94, 3.06, 3.09], "C2–Mo(s)": [2.34], "N5–Mo(s)": [2.12, 2.14], "N14–Mo(s)": [2.26]}, "own_bonds_Å": {"Mo1–C2": 2.37, "C2–N5": 1.46, "N5–C6": 1.47, "Mo1–N14": 2.13, "C10–N14": 1.47, "N14–C15": 1.48}, "bader_charge_e": -0.93, "bader_charges_e": {"Mo1": 0.46, "C2": -0.07, "N5": -1.12, "C6": 0.32, "C10": 0.29, "N14": -1.1, "C15": 0.28}, "work_function_eV": {"clean": 4.45, "with_it": 3.67}, "d_band_centre_of_the_bonded_atoms_when_clean_eV": -0.19, "largest_move_of_a_slab_atom_Å": 0.2, "wavenumbers_cm-1": "86 91 100 104 126 150 160 181 199 222 229 246 250 258 275 360 393 396 491 509 596 837 891 997 999 1052 1053 1089 1094 1099 1134 1177 1185 1361 1378 1385 1397 1400 1407 1420 1422 1425 1432 2826 2839 2868 2885 2890 2894 2928 2940 2943 2950 2990", "poses_and_their_eV_above_it_on_the_structures_mesh": [["Mo to 6 Mo; C to 1 Mo; N to 2 Mo; N to 1 Mo", 0.0], ["Mo to 6 Mo; C to 3 Mo; H to 1 Mo; N to 1 Mo (×2)", 0.04], ["Mo to 6 Mo; C to 2 Mo; N to 1 Mo (×2)", 0.2], ["Mo to 6 Mo; C to 2 Mo; N to 1 Mo (×2)", 0.39], ["Mo to 6 Mo; C to 2 Mo; N to 1 Mo (×2)", 0.44]], "structure_Å": "Mo1 0.00 0.00 0.80; C2 0.45 -1.98 2.02; H3 1.54 -1.77 2.03; H4 -0.03 -1.66 2.96; N5 0.15 -3.37 1.74; C6 -0.49 -4.11 2.84; H7 -1.34 -3.55 3.25; H8 -0.86 -5.08 2.46; H9 0.25 -4.30 3.64; C10 -1.66 2.28 2.18; H11 -1.78 1.76 3.15; H12 -1.74 3.37 2.35; H13 -2.47 1.98 1.51; N14 -0.35 1.95 1.58; C15 0.68 2.33 2.56; H16 1.68 2.00 2.22; H17 0.48 1.87 3.55; H18 0.71 3.43 2.70; Mo(s) 1.09 -1.75 -1.46; Mo(s) -0.94 0.18 -1.49; Mo(s) 0.02 2.62 -0.55; Mo(s) 2.02 0.65 -0.69; Mo(s) -2.92 -0.64 0.03; Mo(s) -0.86 -2.42 0.14; Mo(s) 1.06 -4.41 0.10"}, "run_times": ["a search for a fragment's poses with the learned potential PET-MAD (84 atoms): 786 s on 16 vCPUs (Intel Xeon).", "relaxations with a learned potential, and not DFT (84 atoms): 36 s on one shared H100.", "rev-vdW-DF2 relaxation of a slab, 6 runs (66 to 84 atoms): 29 to 367 s each on 16 vCPUs (AMD EPYC, Intel Xeon).", "rev-vdW-DF2 single point on a slab, with a search for lower electronic states, 4 runs (66 to 84 atoms): 16 to 579 s each on 16 vCPUs (AMD EPYC).", "r²SCAN+rVV10 single point on a slab, with a search for lower electronic states, 2 runs (66 to 84 atoms): 117 to 476 s each on 16 vCPUs (AMD EPYC, Intel Xeon).", "optB88-vdW single point on a slab, with a search for lower electronic states, 2 runs (66 to 84 atoms): 36 to 60 s each on 16 vCPUs (AMD EPYC).", "RPBE single point on a slab, with a search for lower electronic states, 2 runs (66 to 84 atoms): 34 to 54 s each on 16 vCPUs (AMD EPYC).", "rev-vdW-DF2 force constants of an adsorbate by finite differences in the DFT code, 3 runs (84 atoms): 638 to 878 s each on 16 vCPUs (AMD EPYC, Intel Xeon)."]}